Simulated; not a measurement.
{"formula": "Rb2TcOCl5", "space_group": "I4mm", "property": "band gap", "method": {"name": "HSE06, without phonons or spin–orbit coupling, but for the values that name the coupling", "program": "dft", "known_error": "In our tests on 25 oxides of early transition metals to which it gave 2 to 4 eV, HSE06 missed the measured gap, mostly an edge of absorption, by 0.4 eV on average, and was usually too wide."}, "notes": ["Coordinates of k are in the reciprocal axes of the conventional cell."], "structure": {"cell": {"a": 7.101, "c": 9.173}, "sites": [["Rb", "4b", 0, 0.5, 0], ["Tc", "2a", 0, 0, 0.227], ["O", "2a", 0, 0, 0.047], ["Cl", "2a", 0, 0, 0.4948], ["Cl", "8c", 0.237, 0.237, 0.2504]], "relaxed_in": "r²SCAN+rVV10", "starting_structure": "a calculated one from the Alexandria database"}, "values": {"band_gap_eV": 2.2, "gap_type": "direct", "valence_top_at": "zone-boundary point k = (0.5, 0.5, 0)", "conduction_bottom_at": "zone-boundary point k = (0.5, 0.5, 0)", "least_direct_gap_eV": 2.2, "band_gap_with_spin_orbit_eV": 2.19}, "ground_state": {"method": "r²SCAN+rVV10", "program": "dft", "energy_above_hull_meV_per_atom": 72, "band_gap_eV": 0.77, "magnetic_order": "none"}, "notes_on_the_results": {"notes": ["The gap with spin–orbit coupling is HSE06's, less the 0.01 eV that the coupling takes from the gap in r²SCAN on this structure."]}, "run_times": {"this_property": ["HSE06 single point with band energies (9 atoms, 75 k-points, bands at 4 k-points): 30 s on 16 vCPUs (Intel Xeon).", "r²SCAN single point, 2 runs (9 atoms): 7 s (75 k-points) and 11 s (192 k-points) on 4 vCPUs (Intel Xeon).", "r²SCAN single point with band energies, 2 runs (9 atoms, 5×5×5 k-mesh): 7 s (bands at 4 k-points) and 39 s (bands at 59 k-points) on 4 vCPUs (Intel Xeon).", "r²SCAN+SOC single point with band energies (9 atoms, 75 k-points, with a search for the band edges over many further k-points): 21 s on 16 vCPUs (Intel Xeon).", "Together these used 18 vCPU-minutes.", "Of these, the runs added for a study of the band edges with spin–orbit coupling (methods run: r²SCAN, r²SCAN+SOC) used 9.9 vCPU-minutes.", "A calculation may also rest on runs that weren't added for it."]}}